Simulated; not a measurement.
{"formula": "Cs2LiEuCl6", "space_group": "Fm-3m", "property": "band gap", "method": {"name": "HSE06, without phonons or spin–orbit coupling", "program": "dft", "known_error": "We have no test on trivalent europium, whose empty 4f level may set the gap, and in our tests on three chalcogenides of divalent europium, whose gaps start from 4f levels, HSE06 was 1 to 1.5 eV narrower than the measured gap."}, "notes": ["The least direct gap is taken within one spin.", "HSE06 with spin–orbit coupling isn't set up here for magnets.", "Spin–orbit coupling, which is left out, splits a partly filled f shell, and may change this gap markedly.", "The remaining notes are on the crystal's structure and ground state.", "r²SCAN puts Eu's filled 4f levels too high, which narrows the gap of a compound of divalent Eu or closes it, and its volume can be 5% too small. It also binds trivalent Eu too weakly, by about 0.6 eV for each Eu atom beyond its usual error, in our test against measurement.", "r²SCAN+rVV10 can choose the wrong magnetic order, or give one to a crystal that really has none."], "caution": "The crystal's structure or ground state is in some doubt; see the notes after the results.", "structure": {"cell": {"a": 10.459}, "sites": [["Cs", "8c", 0.25, 0.25, 0.25], ["Li", "4a", 0, 0, 0], ["Eu", "4b", 0.5, 0.5, 0.5], ["Cl", "24e", 0.2444, 0, 0]], "relaxed_in": "r²SCAN+rVV10", "starting_structure": "a calculated one from the Alexandria database"}, "values": {"band_gap_eV": 2.33, "gap_type": "indirect", "valence_top_at": "Γ", "conduction_bottom_at": "L", "least_direct_gap_eV": 2.4, "least_direct_gap_at": "X", "band_gap_with_spin_orbit_eV": null}, "ground_state": {"method": "r²SCAN+rVV10", "program": "dft", "energy_above_hull_meV_per_atom": 0, "band_gap_eV": 0.34, "magnetic_order": "ferromagnetic", "kind_of_order_is_decided_in_this_method": false}, "notes_on_the_results": {"notes": ["Both edges belong to the majority spin.", "The remaining notes are on the crystal's structure and ground state.", "Its Eu has a moment of about 6 μB, which marks it as trivalent, or nearly so. The real trivalent ion has no moment in its ground state, since its orbital moment, which is left out here, cancels its spin. r²SCAN+rVV10 also puts its one empty majority-spin 4f level at or just above the Fermi level, which closes any real gap or makes it far too narrow.", "The magnetic order is undecided, since the lowest states are too close to rank with confidence.", "A distortion to a lower symmetry strains the crystal by up to 0.9%, which is averaged out in the structure that is given."]}, "run_times": {"this_property": ["HSE06 single point with band energies (10 atoms, 3×3×3 k-mesh, bands at 4 k-points, spin-polarised): 39 s on 16 vCPUs (Intel Xeon)."]}}